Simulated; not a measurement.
{"material": "amorphous SiO₂/largely crystalline HfO₂ with an oxide layer of 50% Be and 50% Ce", "family": "dipole layers between amorphous silica and largely crystalline hafnia", "design": {"dopant": "Be", "codopant": "Ce", "share": 50}, "added_cations_1e14_per_cm2": {"Be": 3.63, "Ce": 3.63}, "method": "Learned potentials made this structure. NEP89 quenched the two films, and PET-MAD relaxed them, and then, with every mass set to 25 u, melted the middle of the stack at 5000 K, held it at 3200 K for 4.5 ps, cooled it to 1400 K in 9 ps and then to 100 K, and relaxed it. r²SCAN at 500 eV (PAW, Γ point, dipole correction) then relaxed it for up to 12 steps, towards 0.12 eV/Å. Atoms tagged 0 stayed where the potentials put them, and those tagged 2 moved as one body. The undoped stacks' and crystalline oxides' values were calculated beforehand in the DFT code, with the same PAW files. A threshold shift is the vacuum step of a blank, which is the same stack with a layer of HfO₂, less this stack's.", "check_against_measurements": "This method missed its check: for six elements, differences between mean shifts were 0.32 V off, where 0.25 was allowed and predicting no change gives 0.44. That supports a large change's direction, and not its size. The other quantities are unchecked. No measured shift was compared for Be. No measured shift was compared for Ce.", "limits": "There is no silicon channel, gate metal or fixed charge, and the layer was put at the interface by hand. The potentials have no explicit long-range electrostatics. PET-MAD's energies favour large dipoles more than r²SCAN's do, so it probably exaggerates differences between layers. The slab's free faces can set its gap. The melt's height is fixed by an assumed volume for each oxide, which the added thickness mostly repeats.", "note": "This is one small glass. Its step scatters from glass to glass by 0.6 to 1.2 V, depending on the layer, so only the mean of many is a prediction. A state's shares are as the DFT code divides it among the atoms, and another division would give other shares.", "zero_of_the_shifts": "The blank only adds HfO₂ to HfO₂, which should shift nothing, yet its vacuum step lies 0.26 ± 0.05 V from that of the stack with no layer, for an unknown cause. So the zero of these shifts is unsure by about that much, and those from the blank were mostly more negative than the measured ones.", "threshold_shift_of_all_cells_V": {"mean": -0.338, "standard_error": 0.061, "cells": 125, "mean_from_the_stack_with_no_layer": -0.088}, "r2SCAN": {"vacuum_step_hafnia_less_silica_eV": -0.939, "slab_gap_eV": 1.58, "highest_filled_state_shares": {"Si": 0.0, "O": 0.95, "Hf": 0.05, "Ce": 0.0, "Be": 0.0}, "lowest_empty_state_shares": {"Si": 0.0, "O": 0.03, "Hf": 0.0, "Ce": 0.97, "Be": 0.0}, "threshold_shift_V": -0.309, "largest_force_left_eV_per_angstrom": 0.354, "dopants": {"Be": {"effective_coordination_number": 3.58, "oxygen_bond_angstrom": 1.605, "share_of_its_oxygens_on_Si": 0.62, "share_of_its_oxygens_on_Hf": 0.23}, "Ce": {"effective_coordination_number": 4.45, "oxygen_bond_angstrom": 2.223, "share_of_its_oxygens_on_Si": 0.4, "share_of_its_oxygens_on_Hf": 0.5}}, "Si_O_Si_bridges": 41, "oxygens_on_one_Si": 14, "O_O_bonds": 0}, "structure_from_the_learned_potentials": {"cell_angstrom": [10.5, 10.5, 29.0], "elements": "Si O O O O O O Si O Si O O Si O Si Si O O O O O O O Si O Si Si Si O Si O O Si O Si O O O Si Si O O O O O O Si Si O O O O O O Si Si O O O O O Si Si O O O O Si O Si O Si Hf O O Hf O O Hf Hf Hf O O Hf O O Hf O O O O O O Hf Hf O O Hf O O O O O O O O Hf O O Hf O O Hf Hf O O Hf O O O O O O Hf O Hf O O O Hf O O O Hf Hf Hf Hf O O O O O Hf Hf O Ce O O O O Be Be O Ce Ce O O O Be Be O O Ce O", "tags": "11101010101011101001100101010110001111101001011000011100110100110100000121111222111222112121221211121112111222122122121122212111121221212121222211111111111111111111", "positions_angstrom": [[8.358, 3.689, 11.808], [2.387, 1.657, 12.254], [0.841, 2.128, 9.681], [4.388, 4.452, 6.346], [1.815, 10.305, 13.846], [7.135, 4.186, 6.279], [2.769, 6.433, 11.421], [8.097, 5.47, 6.654], [7.072, 2.906, 12.449], [2.338, 1.19, 6.09], [6.481, 1.472, 10.084], [5.652, 2.505, 7.723], [5.91, 7.911, 9.836], [6.863, 6.599, 10.246], [3.459, 3.779, 14.89], [0.326, 8.301, 8.715], [9.518, 2.602, 11.489], [5.387, 7.601, 8.324], [7.51, 8.94, 7.257], [7.441, 0.424, 12.465], [4.469, 8.186, 10.539], [2.685, 3.723, 8.058], [7.8, 0.941, 7.848], [3.716, 5.389, 12.328], [9.202, 10.196, 5.702], [6.506, 1.505, 11.744], [0.176, 9.542, 6.033], [2.856, 7.936, 10.773], [9.549, 5.746, 5.953], [3.64, 2.333, 11.47], [5.052, 6.214, 12.699], [5.148, 8.707, 6.062], [6.307, 1.23, 8.495], [0.181, 9.492, 7.647], [0.369, 7.017, 14.937], [8.728, 4.941, 12.724], [9.511, 8.298, 9.626], [6.992, 9.109, 10.099], [7.304, 5.266, 9.365], [5.132, 10.328, 6.318], [0.397, 5.383, 15.015], [1.743, 5.409, 6.118], [5.978, 4.854, 8.56], [3.074, 4.881, 13.737], [0.517, 6.892, 7.925], [3.44, 2.006, 9.873], [2.38, 8.783, 13.576], [0.481, 6.482, 6.351], [0.49, 7.967, 5.565], [2.345, 2.781, 5.633], [3.814, 0.568, 5.773], [9.119, 0.342, 10.068], [1.758, 8.286, 9.608], [2.723, 4.318, 16.222], [2.765, 4.144, 6.488], [6.256, 7.944, 6.993], [7.82, 4.17, 10.37], [2.486, 9.104, 11.898], [8.501, 5.274, 8.23], [4.918, 1.541, 12.08], [6.557, 0.323, 5.655], [7.849, 10.387, 6.586], [8.596, 9.342, 10.516], [1.232, 7.646, 13.679], [1.267, 0.123, 5.461], [3.842, 3.956, 11.525], [5.297, 0.058, 7.944], [2.272, 2.344, 8.803], [1.971, 1.234, 7.674], [5.749, 4.013, 7.169], [7.004, 6.656, 6.374], [10.248, 1.394, 10.676], [9.935, 2.292, 23.104], [7.024, 0.596, 19.678], [1.535, 9.64, 17.771], [3.068, 4.088, 18.208], [1.848, 7.702, 19.808], [3.537, 4.041, 23.531], [2.094, 7.539, 22.009], [4.685, 5.789, 23.097], [3.059, 7.512, 18.177], [7.027, 9.107, 17.83], [7.016, 5.829, 17.922], [9.933, 5.791, 23.113], [5.935, 5.79, 21.512], [5.977, 0.539, 23.478], [0.365, 2.301, 19.365], [9.322, 7.484, 14.628], [8.785, 7.542, 23.539], [9.516, 5.824, 17.855], [8.788, 0.548, 23.539], [4.514, 0.543, 19.703], [8.786, 4.04, 23.534], [4.684, 9.287, 23.103], [0.382, 9.301, 19.442], [0.684, 9.284, 21.527], [9.767, 4.024, 19.603], [6.838, 2.812, 15.56], [7.688, 1.043, 15.36], [0.728, 4.043, 23.477], [7.054, 7.544, 19.902], [0.99, 7.782, 16.218], [1.672, 2.313, 17.822], [3.212, 9.288, 21.715], [0.334, 0.365, 11.789], [9.618, 8.965, 17.776], [8.319, 4.148, 18.08], [8.464, 2.292, 21.715], [0.728, 0.541, 23.477], [7.35, 7.541, 22.006], [8.297, 4.018, 15.909], [3.537, 7.539, 23.53], [9.936, 9.291, 23.114], [5.634, 5.804, 19.391], [8.463, 9.293, 21.728], [3.209, 5.79, 21.714], [8.302, 7.455, 18.314], [0.691, 2.29, 21.522], [7.094, 3.968, 19.795], [9.789, 0.531, 19.395], [0.683, 5.794, 21.525], [3.216, 2.288, 21.721], [5.978, 4.046, 23.478], [5.679, 2.283, 19.366], [3.537, 0.537, 23.534], [5.656, 9.328, 19.357], [0.154, 1.956, 14.201], [4.574, 4.051, 19.637], [4.1, 9.336, 17.867], [7.351, 0.542, 22.011], [4.188, 2.257, 17.889], [8.462, 5.792, 21.724], [5.977, 7.536, 23.473], [0.367, 5.772, 19.443], [7.348, 4.043, 22.005], [3.041, 0.59, 18.282], [4.684, 2.29, 23.11], [10.0, 10.186, 15.727], [5.938, 2.296, 21.527], [9.576, 2.454, 17.618], [0.727, 7.542, 23.487], [5.938, 9.286, 21.52], [2.099, 4.039, 22.005], [2.1, 0.538, 22.006], [1.81, 0.57, 19.894], [0.439, 3.419, 15.691], [4.531, 7.577, 19.624], [5.046, 3.496, 15.024], [4.237, 5.866, 17.868], [9.763, 7.52, 19.777], [1.796, 0.14, 12.178], [1.759, 1.52, 13.814], [6.834, 2.525, 17.572], [8.398, 0.413, 17.557], [9.243, 0.085, 13.84], [3.791, 8.3, 14.085], [6.457, 7.902, 13.963], [8.836, 8.793, 12.037], [5.001, 7.496, 13.624], [0.383, 9.152, 16.664], [1.779, 5.811, 18.091], [1.803, 3.975, 19.873], [7.918, 6.955, 13.065], [2.55, 2.441, 14.736]]}, "structure_after_r2SCAN": {"cell_angstrom": [10.5, 10.5, 29.0], "elements": "Si O O O O O O Si O Si O O Si O Si Si O O O O O O O Si O Si Si Si O Si O O Si O Si O O O Si Si O O O O O O Si Si O O O O O O Si Si O O O O O Si Si O O O O Si O Si O Si Hf O O Hf O O Hf Hf Hf O O Hf O O Hf O O O O O O Hf Hf O O Hf O O O O O O O O Hf O O Hf O O Hf Hf O O Hf O O O O O O Hf O Hf O O O Hf O O O Hf Hf Hf Hf O O O O O Hf Hf O Ce O O O O Be Be O Ce Ce O O O Be Be O O Ce O", "tags": "11101010101011101001100101010110001111101001011000011100110100110100000121111222111222112121221211121112111222122122121122212111121221212121222211111111111111111111", "positions_angstrom": [[8.424, 3.705, 11.784], [2.387, 1.979, 12.227], [0.817, 2.157, 9.651], [4.388, 4.452, 6.346], [2.145, 10.641, 13.796], [7.135, 4.186, 6.279], [2.573, 6.592, 11.29], [8.097, 5.47, 6.654], [7.097, 3.003, 12.484], [2.338, 1.19, 6.09], [6.478, 1.534, 10.079], [5.652, 2.505, 7.723], [5.916, 7.897, 9.837], [6.845, 6.585, 10.232], [3.364, 4.084, 14.681], [0.326, 8.301, 8.715], [9.427, 2.469, 11.479], [5.387, 7.601, 8.324], [7.51, 8.94, 7.257], [7.242, 0.462, 12.461], [4.473, 8.2, 10.517], [2.685, 3.723, 8.058], [7.8, 0.941, 7.848], [3.478, 5.491, 12.131], [9.202, 10.196, 5.702], [6.444, 1.624, 11.724], [0.176, 9.542, 6.033], [2.848, 8.101, 10.726], [9.549, 5.746, 5.953], [3.627, 2.553, 11.372], [4.737, 6.254, 12.718], [5.148, 8.707, 6.062], [6.307, 1.23, 8.495], [0.181, 9.492, 7.647], [0.467, 7.756, 14.971], [8.936, 4.852, 12.75], [9.519, 8.229, 9.64], [7.0, 9.098, 10.077], [7.306, 5.276, 9.363], [5.132, 10.328, 6.318], [0.145, 6.161, 14.947], [1.743, 5.409, 6.118], [5.978, 4.854, 8.56], [2.655, 4.742, 13.341], [0.517, 6.892, 7.925], [3.439, 1.98, 9.85], [2.639, 9.109, 13.523], [0.481, 6.482, 6.351], [0.49, 7.967, 5.565], [2.345, 2.781, 5.633], [3.814, 0.568, 5.773], [9.148, 0.259, 10.109], [1.75, 8.454, 9.572], [2.656, 5.027, 15.784], [2.765, 4.144, 6.488], [6.256, 7.944, 6.993], [7.865, 4.196, 10.376], [2.643, 9.338, 11.833], [8.501, 5.274, 8.23], [4.884, 1.809, 12.067], [6.557, 0.323, 5.655], [7.849, 10.387, 6.586], [8.592, 9.251, 10.534], [1.405, 8.063, 13.672], [1.267, 0.123, 5.461], [3.812, 4.162, 11.212], [5.297, 0.058, 7.944], [2.272, 2.344, 8.803], [1.971, 1.234, 7.674], [5.749, 4.013, 7.169], [7.004, 6.656, 6.374], [10.267, 1.355, 10.622], [9.726, 3.31, 22.667], [6.853, 1.626, 19.25], [1.322, 10.765, 17.376], [2.901, 5.077, 17.83], [1.623, 8.689, 19.327], [3.329, 5.059, 23.094], [1.886, 8.557, 21.572], [4.477, 6.807, 22.66], [2.837, 8.458, 17.696], [6.822, 10.13, 17.425], [6.826, 6.866, 17.481], [9.725, 6.809, 22.676], [5.726, 6.808, 21.075], [5.768, 1.557, 23.041], [0.173, 3.34, 18.961], [9.476, 8.413, 14.709], [8.577, 8.56, 23.102], [9.32, 6.868, 17.418], [8.58, 1.566, 23.102], [4.34, 1.538, 19.247], [8.578, 5.058, 23.097], [4.475, 10.305, 22.666], [0.201, 10.334, 19.032], [0.476, 10.302, 21.09], [9.547, 5.048, 19.132], [6.824, 3.581, 15.016], [7.804, 1.858, 15.094], [0.52, 5.061, 23.04], [6.842, 8.552, 19.468], [1.156, 8.669, 16.139], [1.481, 3.318, 17.421], [3.004, 10.306, 21.278], [0.443, 0.435, 11.774], [9.458, 9.984, 17.349], [8.113, 5.188, 17.586], [8.256, 3.31, 21.278], [0.52, 1.559, 23.04], [7.142, 8.559, 21.568], [7.931, 5.131, 15.361], [3.328, 8.557, 23.093], [9.727, 10.309, 22.677], [5.443, 6.818, 18.95], [8.255, 10.311, 21.291], [3.0, 6.808, 21.277], [8.115, 8.489, 17.896], [0.483, 3.308, 21.085], [6.906, 4.972, 19.3], [9.597, 1.573, 19.01], [0.474, 6.812, 21.088], [3.007, 3.306, 21.284], [5.769, 5.064, 23.04], [5.506, 3.298, 18.924], [3.329, 1.555, 23.096], [5.412, 10.292, 18.924], [0.35, 2.481, 13.956], [4.386, 5.063, 19.243], [3.878, 10.306, 17.43], [7.143, 1.56, 21.574], [4.035, 3.278, 17.485], [8.254, 6.81, 21.287], [5.768, 8.554, 23.036], [0.159, 6.788, 19.009], [7.14, 5.061, 21.568], [2.872, 1.6, 17.82], [4.475, 3.308, 22.673], [10.17, 10.927, 15.241], [5.729, 3.314, 21.09], [9.42, 3.501, 17.12], [0.519, 8.56, 23.05], [5.729, 10.304, 21.083], [1.891, 5.057, 21.568], [1.892, 1.556, 21.569], [1.638, 1.596, 19.466], [0.436, 3.969, 15.291], [4.324, 8.555, 19.189], [4.959, 3.993, 14.618], [4.043, 6.834, 17.416], [9.55, 8.544, 19.362], [1.922, 0.415, 12.181], [1.902, 1.829, 13.825], [6.712, 3.446, 17.08], [8.158, 1.444, 17.291], [9.185, 0.353, 13.541], [4.008, 8.535, 14.052], [6.557, 7.569, 13.973], [8.799, 8.804, 12.078], [5.036, 7.469, 13.61], [0.342, 10.071, 16.354], [1.594, 6.697, 17.675], [1.594, 4.95, 19.466], [8.337, 6.897, 13.577], [2.663, 2.633, 14.922]]}, "run_times": ["melt and quench of 2 cells with the learned potential PET-MAD, 64 runs (164 atoms): 2,115 to 5,025 s each on 4 vCPUs (AMD EPYC, Intel Xeon).", "r²SCAN relaxation, 128 runs (164 atoms): 393 to 2,494 s each on 16 vCPUs (AMD EPYC, Intel Xeon).", "HSE06 single point, 4 runs (164 atoms): 397 to 763 s each on 16 vCPUs (AMD EPYC)."]}